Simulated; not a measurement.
{"formula": "Fe5Co2", "space_group": "R-3m", "property": "orbital make-up of the electronic states", "method": {"name": "r²SCAN, with Löwdin's projections of the states", "program": "our DFT code", "known_error": "In our tests on 61 crystals, our DFT code and VASP agreed within 0.05 eV on a centre and 1 point on a share nine times in ten, but another choice of orbitals often changes a share by 10 to 60% of itself, and typically moves a centre by 0.1 eV, or by 0.3 for an early metal's d and 0.7 for a metal's p."}, "notes": ["Our DFT code projects the states on free atoms' orbitals, made orthogonal by Löwdin's method, and our own script averages over energy, so counts and shares are approximate.", "A shell's centre is the mean energy of the middle 80% of its filled states, over all its element's atoms, and its marks are the means around their 10% and 90% points. Its count includes its share of the bonds, so a formally empty shell has one too.", "Energies are from the Fermi level, and states are counted down to −12 eV. A shell may have gaps between its marks, so its centre is a mean and needn't be a level. Weight in a distant band can pull a mark far out, and the centre too.", "Densities of states are of both spins, and are converged to about 5%, except beside narrow peaks and in dips. Those at the Fermi level are averaged over about 0.1 eV, so beside a steep edge they take in its tail.", "The rest of the states lies in shells that aren't named, such as most elements' outer s, or in no orbital, as between the atoms. Most metals' empty p shells aren't projected on, so their neighbours' counts and shares take in part of that weight.", "The remaining notes are on the crystal's structure and ground state.", "r²SCAN can give a metal moments that are too large, or that the real one lacks, and can choose the wrong order."], "structure": {"cell": {"a": 4.011, "c": 17.337}, "sites": [["Fe", "3a", 0, 0, 0], ["Fe", "6c", 0, 0, 0.1447], ["Fe", "6c", 0, 0, 0.4271], ["Co", "6c", 0, 0, 0.2857]], "relaxed_in": "r²SCAN", "starting_structure": "a calculated one from the Alexandria database"}, "values": {"filled_shells": {"Fe 3d": {"electrons_per_atom": 6.7, "centre_eV": -2.74, "lower_mark_eV": -4.9, "upper_mark_eV": -1.0}, "Co 3d": {"electrons_per_atom": 7.8, "centre_eV": -2.7, "lower_mark_eV": -4.8, "upper_mark_eV": -1.3}}, "states_at_the_fermi_level_per_eV_per_atom": 0.29, "mean_states_per_eV_per_atom_in_ranges_from_the_fermi_level": {"−1.5 to 0 eV": 0.98, "−0.3 to 0 eV": 0.29, "0 to 0.3 eV": 0.34, "0 to 1.5 eV": 0.66}, "shares_at_the_fermi_level_percent": {"Fe 3d": 62, "Co 3d": 11, "the rest": 27}, "states_at_the_fermi_level_per_eV_per_atom_of_its_element": {"Fe 3d": 0.25, "Co 3d": 0.11}}, "ground_state": {"method": "r²SCAN", "program": "our DFT code", "energy_above_hull_meV_per_atom": 0, "magnetic_order": "ferromagnetic"}, "notes_on_the_results": {"notes": ["Within 1.5 eV of the Fermi level the density of states, per eV and atom and averaged over about 0.1 eV, is highest (1.82) at the lower end of that range. Within 1.5 eV of the Fermi level it is lowest (0.28) at −0.05 eV."]}, "run_times": {"this_property": ["Our DFT code, r²SCAN single point with density of states (7 atoms, 10×10×10 k-mesh, 19×19×19 k-mesh for the density of states, spin-polarised): 53 s on 16 vCPUs (AMD EPYC)."]}}